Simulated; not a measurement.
{"formula": "SrCa4Mg", "space_group": "Pmma", "property": "relaxed structure and formation energy", "method": {"name": "r²SCAN", "program": "dft", "known_error": "On alloys and other crystals with few anions or none in our tests, it missed measured formation enthalpies by 0.05 eV per atom and volumes by 1.5% on average. Its competing phases and elements may have used any of our builds. Put on one zero, their energies agreed within 0.13 meV per atom in nine of ten, but about one magnetic run in fifty ended in another state."}, "notes": ["The hull is built from a list of measured and predicted phases of these elements, in the same method. Most of those were relaxed by a learned potential and then loosely by DFT, which in a few left the potential's cell as it was.", "The states at the Fermi level are averaged over about 0.1 eV.", "A label such as Ca1 counts that element's sites, in the structure's order.", "The formation energy is relative to fcc Sr (ferromagnetic in r²SCAN, unlike the real metal; the moments lower that metal by about 8 meV per Sr atom), fcc Ca and hcp Mg."], "caution": "Some of these results are doubtful; see the notes after them.", "structure": {"cell": {"a": 12.067, "b": 4.153, "c": 10.135}, "sites": [["Sr", "2e", 0.25, 0, 0.4308], ["Ca", "2a", 0, 0, 0], ["Ca", "2f", 0.25, 0.5, 0.0823], ["Ca", "4j", 0.0425, 0.5, 0.6874], ["Mg", "2e", 0.25, 0, 0.8077]], "relaxed_in": "r²SCAN", "before_relaxation": {"source": "a calculated one from the Alexandria database", "space_group": "Pmma", "cell": {"a": 10.857, "b": 5.085, "c": 9.246}, "sites": [["Sr", "2e", 0.25, 0, 0.3949], ["Ca", "2a", 0, 0, 0], ["Ca", "2f", 0.25, 0.5, 0.0493], ["Ca", "4j", 0.0587, 0.5, 0.6934], ["Mg", "2e", 0.25, 0, 0.7897]]}}, "values": {"formation_energy_eV_per_atom": 0.009, "energy_above_hull_meV_per_atom": 45, "cohesive_energy_eV_per_atom": 1.96, "band_gap_eV": 0.0, "states_at_fermi_level_per_eV_per_atom": 0.98, "unenhanced_sommerfeld_coefficient_mJ_per_K2_per_mol_of_atoms": 2.32, "density_g_per_cm3": 1.78, "volume_Å3_per_atom": 42.32, "magnetic_order": "ferrimagnetic", "kind_of_order_is_decided_in_this_method": true, "net_moment_μB_per_formula_unit": 0.11, "dimensions_of_bonding": 3, "is_polar": false, "nearest_neighbours_Å": {"Ca–Mg": 3.47, "Sr–Mg": 3.82}, "neighbours": {"Sr": "1 Mg at 3.82 Å, 10 Ca (2 at 4.10, 4 at 4.16 and 4 at 4.27 Å) and 2 Sr at 4.15 Å", "Ca1": "2 Mg at 3.59 Å and 10 Ca (4 at 3.76, 4 at 3.82 and 2 at 4.15 Å) [cuboctahedron]", "Ca2": "2 Mg at 3.47 Å, 8 Ca (4 at 3.76, 2 at 4.15 and 2 at 4.23 Å) and 2 Sr at 4.10 Å", "Ca3": "2 Mg at 3.47 Å (73° apart), 6 Ca at 3.82 to 4.23 Å and 4 Sr (2 at 4.16 and 2 at 4.27 Å)", "Mg": "8 Ca (6 at 3.47 and 2 at 3.59 Å) and 1 Sr at 3.82 Å"}, "lowest_mixture_of_other_formulas": [{"formula": "Ca", "share_of_atoms": 0.5}, {"formula": "CaMg2", "space_group": "P6_3/mmc", "share_of_atoms": 0.25, "formation_energy_eV_per_atom": -0.131, "structure_is_from": "the Materials Project"}, {"formula": "Sr2Ca", "space_group": "P-3m1", "share_of_atoms": 0.25, "formation_energy_eV_per_atom": -0.01, "structure_is_from": "our own calculations"}], "energy_above_that_mixture_meV_per_atom": 45}, "notes_on_the_results": {"notes": ["DFT reaches this structure both by itself and after a learned potential has taken the relaxation's first steps. No distortion of lower symmetry was looked for, except any that an order of spins or orbitals brings, so the crystal may be unstable against one.", "The crystal's relaxation moved far from the starting structure.", "Another structure of this formula, one from Alexandria in space group P4/mmm, lies 22 meV per atom below the crystal. That structure has a formation energy of −0.013 eV per atom and 41.4 Å³ per atom, and is listed with 6 atoms in its primitive cell. On its own mesh of k-points, that structure's gap is zero in r²SCAN.", "DFT often gives a metal weak moments that the real one lacks, so this one's may not be real."]}, "run_times": {"relaxation_and_ground_state": ["The learned potential PET-MAD, first guess at the structure, which DFT may not use (12 atoms): 16 s on 4 vCPUs (AMD EPYC).", "r²SCAN single point, 5 runs (12 atoms): from 15 s (72 k-points, light settings) to 79 s (72 k-points, spin-polarised, light settings) on 4 vCPUs (Intel Xeon), summing to 4.3 min.", "r²SCAN relaxation, 6 runs (12 atoms): from 19 s (84 k-points, 5 steps) to 3.8 min (84 k-points, spin-polarised, 6 steps) on 16 vCPUs (Intel Xeon), summing to 7.7 min.", "r²SCAN single point with band energies (12 atoms, 192 k-points, bands at 117 k-points, spin-polarised): 2.3 min on 16 vCPUs (Intel Xeon).", "Together these used 3.0 vCPU-hours."]}}